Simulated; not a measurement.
{"formula": "Ca(H2PO4)2·H2O", "space_group": "P-1", "property": "surface energy and band edges", "of": {"face": "(0 0 1)", "termination": "H, with H at 0.16 Å and O at 0.74 Å beneath it as cut"}, "method": {"name": "r²SCAN+rVV10 on a slab, with HSE06 for the band edges that are marked so", "program": "dft", "known_error": "In our tests on ten faces, ionisation energies were on average 0.4 eV off in HSE06 and 0.8 in r²SCAN, and up to 1.1 and 1.7 too low (MgO), and seven faces' affinities 0.3 and 0.4 eV off on average, and up to 0.9 and 1.2; the surface energy is untested."}, "notes": ["Layers, chains or molecules can stay where the learned potential left them, with forces under the limit, so the outer atoms' moves are unsure.", "The cut breaks only hydrogen bonds, 12.8 H···O (1.62 to 1.65 Å) per nm², for the two new faces together.", "The slab is bare and stoichiometric. A learned potential (PET-OMat) chose its cut and starting positions, from which r²SCAN+rVV10 relaxed it, with its middle held. A reconstruction may have been missed.", "The remaining notes are on the crystal's structure and ground state.", "The gap in r²SCAN+rVV10 is typically 20 to 30% too narrow, by our tests."], "caution": "Some of these results are doubtful; see the notes after them.", "structure": {"cell": {"a": 5.582, "b": 6.139, "c": 11.851, "alpha": 93.12, "beta": 96.38, "gamma": 114.05}, "sites": [["Ca", "2i", 0.0388, 0.2746, 0.1035], ["H", "2i", 0.0462, 0.2147, 0.4922], ["H", "2i", 0.0494, 0.639, 0.3079], ["H", "2i", 0.1611, 0.618, 0.6948], ["H", "2i", 0.3105, 0.4338, 0.7927], ["H", "2i", 0.3416, 0.7928, 0.522], ["H", "2i", 0.4363, 0.0452, 0.1954], ["P", "2i", 0.2708, 0.1136, 0.3738], ["P", "2i", 0.4692, 0.2226, 0.902], ["O", "2i", 0.0698, 0.5015, 0.7458], ["O", "2i", 0.1504, 0.2763, 0.4288], ["O", "2i", 0.1735, 0.8716, 0.4216], ["O", "2i", 0.2143, 0.0984, 0.2456], ["O", "2i", 0.2384, 0.1593, 0.9671], ["O", "2i", 0.253, 0.6718, 0.0348], ["O", "2i", 0.4061, 0.9779, 0.8281], ["O", "2i", 0.4178, 0.7538, 0.594], ["O", "2i", 0.4787, 0.4153, 0.817]], "relaxed_in": "r²SCAN+rVV10", "starting_structure": "a measured one from the Crystallography Open Database", "slab": {"atoms": 72, "thickness_A": 23.4, "surface_cell": {"a": 5.58, "b": 6.14, "gamma": 114.0}}}, "values": {"surface_energy_J_per_m2": 0.41, "cleavage_energy_meV_per_A2": 51.2, "ionisation_energy_eV": 7.62, "electron_affinity_eV": 1.42, "ionisation_energy_hse06_eV": 8.49, "electron_affinity_hse06_eV": 0.95, "gap_at_face_eV": 6.2, "tensile_surface_stress_averaged_over_directions_N_per_m": 0.2, "outer_atoms_move_out_from_slab_middle_A": {"H": -0.7}}, "ground_state": {"method": "r²SCAN+rVV10", "program": "dft", "energy_above_hull_meV_per_atom": 0, "magnetic_order": "none"}, "notes_on_the_results": {"notes": ["Relaxing moves H atoms by up to 1.5 Å, so the values are of a face that has rearranged, and may no longer end as it was cut.", "The gap is wider than any in our tests, so the band edges may be off by more than in those."]}, "run_times": {"this_property": ["The learned potential PET-OMat, first guess at the structure, which DFT may not use (36 atoms): 13 s on 4 vCPUs (AMD EPYC).", "The learned potential PET-OMat, screening and relaxations of candidate slabs, 5 runs: from 10 s (at most 128 atoms) to 18 min (at most 128 atoms, 14 faces) on 16 vCPUs (AMD EPYC), summing to 50 min.", "r²SCAN+rVV10 relaxation in a fixed cell, 6 runs (cell with vacuum): from 15 s (36 atoms, 9 k-points, 9 steps) to 5.3 min (288 atoms, 4 k-points, 9 steps) on 16 vCPUs (AMD EPYC), summing to 10 min.", "r²SCAN+rVV10 single point, 11 runs: from 8 s (36 atoms, 6 k-points, cell with vacuum) to 2.2 min (288 atoms, 4 k-points, cell with vacuum) on 16 vCPUs (AMD EPYC), summing to 6.5 min.", "r²SCAN+rVV10 single point with band energies, 5 runs: from 7 s (36 atoms, 18 k-points, bands at 1 k-point) to 5.8 min (288 atoms, 4 k-points, bands at 14 k-points, cell with vacuum) on 16 vCPUs (AMD EPYC), summing to 8.0 min.", "HSE06 single point with band energies (36 atoms, 18 k-points, bands at 1 k-point): 22 s on 16 vCPUs (AMD EPYC).", "HSE06 single point, 3 runs (cell with vacuum): from 22 s (36 atoms, 6 k-points) to 3.1 min (180 atoms, 2 k-points) on 16 vCPUs (AMD EPYC), summing to 5.1 min.", "r²SCAN+rVV10 single point (36 atoms, 48 k-points): 12 s on 16 vCPUs (AMD EPYC).", "Together these used 22 vCPU-hours.", "These runs were for 3 cuts of its faces together."]}}